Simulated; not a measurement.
{"formula": "BaZnVF7", "space_group": "P2_1/c", "property": "Bader charges", "method": {"name": "r²SCAN+U (U = 1 eV on V), with Bader's analysis of the density", "program": "our DFT code", "known_error": "In our tests on over 100 crystals, our DFT code's and VASP's mean charges of an element differed by 0.01 e in the median, and by about 0.3 e at most, in perchlorates, where our DFT code's match a calculation with all the electrons."}, "notes": ["A Bader charge is not an oxidation state: in a salt it's usually smaller, and in an alloy it also counts how the atoms share the space.", "Our own script averages the atoms' charges, and gives any maximum of the density on a bond between two like atoms of a non-metal or metalloid to those atoms.", "The remaining notes are on the crystal's structure and ground state.", "In our tests on five chlorides and bromides, the gap in r²SCAN with a U was up to 1.5 eV too narrow. We have tested no fluoride, whose gap may be several eV too narrow.", "r²SCAN+U can choose the wrong magnetic order, or give one to a crystal that really has none."], "caution": "The crystal's structure or ground state is in some doubt; see the notes after the results.", "values": {"mean_charges_e": {"Ba": 1.77, "Zn": 1.51, "V": 2.11, "F": -0.77}, "mean_basin_volumes_Å3": {"Ba": 23.4, "Zn": 8.6, "V": 7.7, "F": 13.2}}, "structure": {"cell": {"a": 5.583, "b": 9.914, "c": 9.544, "beta": 92.86}, "sites": [["Ba", "4e", 0.2398, 0.183, 0.0014], ["Zn", "4e", 0.1965, 0.6009, 0.8117], ["V", "4e", 0.3035, 0.6118, 0.1893], ["F", "4e", 0.0201, 0.7053, 0.2448], ["F", "4e", 0.1134, 0.5422, 0.6245], ["F", "4e", 0.1324, 0.0553, 0.6272], ["F", "4e", 0.2442, 0.692, 0.0026], ["F", "4e", 0.3923, 0.0566, 0.3786], ["F", "4e", 0.3876, 0.5411, 0.3667], ["F", "4e", 0.4765, 0.7194, 0.7518]], "relaxed_in": "r²SCAN+U (U = 1 eV on V)", "starting_structure": "a calculated one from the Materials Project"}, "ground_state": {"method": "r²SCAN+U", "program": "our DFT code", "energy_above_hull_meV_per_atom": 0, "magnetic_order": "ferromagnetic", "kind_of_order_is_decided_in_this_method": false}, "notes_on_the_results": {"notes": ["The remaining notes are on the crystal's structure and ground state.", "The magnetic order is undecided, since the lowest states are too close to rank with confidence.", "The gap depends on the order: in r²SCAN+U and on the same k-points, another state, with opposed spins and no net moment, has a gap that is 0.05 eV wider."]}, "run_times": {"this_property": ["Our DFT code, r²SCAN+U single point with Bader charges (40 atoms, 84 k-points, spin-polarised): 2.1 min on 16 vCPUs (AMD EPYC)."]}}